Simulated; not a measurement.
{"formula": "Bi2ZnO5", "space_group": "Pbca", "property": "a calculation that gave no result", "of": {"calculation": "a search for hops corrected by DFT", "settings": {"ion": "O", "by": "vacancy", "directions": 1}}, "method": {"name": "a search for hops corrected by DFT, for the crystal as relaxed in r²SCAN", "program": "UPET 0.3.1, and the DFT code"}, "notes": ["The remaining notes are on the crystal's structure and ground state.", "The gap of an oxide of Zn, Cd, In or tetravalent Sn in r²SCAN is often half the real one."], "caution": "The crystal's structure or ground state is in some doubt; see the notes after the results.", "structure": {"cell": {"a": 5.524, "b": 16.031, "c": 10.073}, "sites": [["Bi", "8c", 0.1117, 0.0631, 0.1172], ["Bi", "8c", 0.1135, 0.2503, 0.8639], ["Zn", "8c", 0.0532, 0.1007, 0.6411], ["O", "8c", 0.0267, 0.6767, 0.3091], ["O", "8c", 0.0901, 0.5098, 0.2249], ["O", "8c", 0.1772, 0.6366, 0.9938], ["O", "8c", 0.186, 0.6733, 0.7251], ["O", "8c", 0.184, 0.5524, 0.5163]], "relaxed_in": "r²SCAN", "starting_structure": "a calculated one from the Alexandria database"}, "ground_state": {"method": "r²SCAN", "program": "dft", "energy_above_hull_meV_per_atom": 33, "magnetic_order": "none"}, "notes_on_the_results": {"notes": ["No barrier is given for O by vacancies, since DFT moves the atoms at the two ends of one hop by over a third of its length in all, so one end may have slid into the other. The search ran in the learned potential PET-MAD, in a supercell of 128 atoms that repeats every 11.0 Å, with the crystal's lattice held. The vacancy is made by removing O²⁻, against a uniform background charge. As the potential relaxes it in this supercell, without DFT, the vacancy is lowest at O5. It is 0.07 eV higher at O3, 0.29 eV higher at O4, 0.37 eV higher at O1 and 0.61 eV higher at O2. In r²SCAN, O5 is the lowest, and O4 is 0.30 eV higher, O3 is 0.39 eV higher, O2 is 0.39 eV higher and O1 is 0.51 eV higher. Energies are counted from the vacancy's lowest form, and the potential's values, in the same supercell, are in brackets. Those values and all of the potential's other figures below come from structures that the potential relaxed and DFT didn't. The vacancy's hops calculated in r²SCAN are one from O2 to O1, of 2.83 Å along ⟨121⟩, with its saddle at 0.67 eV (0.69); one from O3 to O1, of 2.84 Å, at 0.68 eV (0.75); one from O5 to O2, of 2.64 Å, at 0.73 eV (0.75); one from O5 to O1, of 3.01 Å, at 0.86 eV (0.94); one from O5 to O4, of 2.86 Å, at 0.87 eV (0.87); one from O4 to O3, of 2.77 Å, at 0.92 eV (0.86); one from O4 to O1, of 2.70 Å along ⟨221⟩, at 0.92 eV (0.88); one from O1 to O1, of 3.01 Å in the ac plane, at 0.99 eV (1.01); one from O5 to O3, of 3.13 Å, at 1.06 eV (1.08); one from O2 to O2, of 2.81 Å in the ac plane, at 1.15 eV (1.12); one from O4 to O4, of 2.81 Å in the ac plane, at 1.15 eV (1.08). The potential's own energies, on structures that it relaxed and DFT didn't, give 0.87 eV in this supercell. Taken as they stand, DFT's give a path along c at 0.86 eV. That figure fails a check, so it may be far off, and doesn't count as a value. In the supercell the potential has 0.94 eV for the saddle that limits its own easiest path, and on the same structures, with no atom moved, a second potential, PET-OMat, has 0.92 eV.", "The remaining notes are on the crystal's structure and ground state.", "The ground state's band edges weren't searched for again with spin–orbit coupling, so its gap with that may be too wide."]}, "run_times": {"this_calculation": ["The learned potential PET-MAD, relaxations and nudged elastic bands for a vacancy's hops, then single points of the smaller cell in PET-OMat (127 atoms, at least 17 paths, minima and saddles relaxed again with 255 atoms): 27 min on 16 vCPUs (AMD EPYC).", "The learned potential PET-MAD, finite-difference Hessian to precondition DFT's steps, 16 runs (127 atoms): 2.2 to 2.8 min each on 4 vCPUs, summing to 39 min.", "r²SCAN single point, 64 runs (127 atoms, 3 k-points, charged cell): 17 to 64 s each on 16 vCPUs, summing to 41 min.", "Together these used 21 vCPU-hours."]}}